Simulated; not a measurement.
{"formula": "HSO3F", "space_group": "P2_12_12_1", "property": "refractive index and optical absorption", "method": {"name": "r²SCAN+rVV10 by independent particles, moved to HSE06's gap, without excitons, local fields, phonons or spin–orbit coupling", "program": "dft", "known_error": "In our tests on three crystals of molecules or rare-gas atoms the refractive index was 6 to 9% too high, partly because their relaxed cells are denser than the measured ones."}, "notes": ["The onsets rest on HSE06's gap, which is too narrow in such crystals, and leave out excitons, which lower a real edge and so take back much of that error, or reverse it. In our two tests, that gap lay 0.3 and 0.4 eV above the measured edge of absorption.", "The remaining notes are on the crystal's structure and ground state.", "In a crystal of molecules, the gap in r²SCAN+rVV10 was typically 35 to 45% narrower than by G₀W₀ in our tests."], "values": {"refractive_index_at_long_wavelengths": 1.51, "electronic_permittivity": 2.27, "refractive_index_at_589_nm": 1.51, "refractive_index_at_589_nm_by_polarisation": {"along a": 1.46, "along b": 1.54, "along c": 1.55}, "birefringence_at_long_wavelengths": 0.085, "birefringence_at_589_nm": 0.087, "abbe_number": 90, "onset_of_direct_absorption_at_1_per_μm_eV": 9.18, "onset_above_band_gap_eV": 0.79, "onset_of_direct_absorption_at_10_per_μm_eV": 10.23, "direct_absorption_at_589_nm_per_μm": 0, "efficiency_of_an_ideal_solar_cell_0.5_μm_thick_by_direct_absorption_percent": 0.0}, "structure": {"cell": {"a": 4.711, "b": 6.502, "c": 9.27}, "sites": [["H", "4a", 0.2068, 0.0633, 0.2979], ["S", "4a", 0.1614, 0.026, 0.5894], ["O", "4a", 0.2102, 0.9408, 0.4494], ["O", "4a", 0.2192, 0.1263, 0.1989], ["O", "4a", 0.2306, 0.2334, 0.6208], ["F", "4a", 0.1624, 0.5028, 0.8823]], "relaxed_in": "r²SCAN+rVV10", "starting_structure": "a measured one from the Crystallography Open Database"}, "ground_state": {"method": "r²SCAN+rVV10", "program": "dft", "energy_above_hull_meV_per_atom": 0, "magnetic_order": "none"}, "notes_on_the_results": {"notes": ["Every transition is moved up by 1.36 eV, which makes the least direct gap 8.40 eV, as in HSE06. That is also its band gap.", "The transition across r²SCAN+rVV10's least direct gap, at Γ, is weak: its Kane energy 2|p|²/m is 0.09 eV, as a mean over polarisations (0.00 along a, 0.00 along b and 0.26 along c). The first transition at that point whose mean Kane energy is 1 eV or more lies 1.63 eV higher.", "Direct absorption that is under 1 per μm, but can still matter in a thick piece, begins at the least direct gap of 8.40 eV.", "Some polarisation reaches 1 per μm at 8.99 eV, and at 9.42 eV all of them do, a spread of 0.43 eV. By axis, it is first reached at 9.14 eV along a, 9.42 eV along b and 8.99 eV along c.", "Up to 15 eV, the mean ε₂, smoothed by 0.1 eV, has peaks of 4.4 at 11.9 eV, 3.3 at 12.8 eV and 1.7 at 13.6 eV.", "The remaining notes are on the crystal's structure and ground state.", "Its volume ends 7% smaller than in the measured structure from which it began. The calculation leaves out thermal and zero-point expansion."]}, "run_times": {"this_property": ["HSE06 single point with band energies (24 atoms, 16 k-points, bands at 6 k-points): 17 s on 16 vCPUs (AMD EPYC).", "r²SCAN+rVV10 single point with independent-particle optics (24 atoms, 72 k-points, 36-point k-mesh for the optics, 138 bands, k·p interpolation between the k-points): 83 s on 4 vCPUs (Intel Xeon).", "r²SCAN+rVV10 single point with independent-particle optics (24 atoms, 72 k-points, 1 k-point for the optics, 50 empty bands): 53 s on 4 vCPUs (Intel Xeon).", "Together these used 14 vCPU-minutes."]}}